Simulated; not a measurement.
{"formula": "Rb2LiTaSe4", "space_group": "Fddd", "property": "orbital make-up of the electronic states", "method": {"name": "r²SCAN+rVV10, with Löwdin's projections of the states", "program": "our DFT code", "known_error": "In our tests on 61 crystals, our DFT code and VASP agreed within 0.05 eV on a centre and 1 point on a share nine times in ten, but another choice of orbitals often changes a share by 10 to 60% of itself, and typically moves a centre by 0.1 eV, or by 0.3 for an early metal's d and 0.7 for a metal's p."}, "notes": ["Our DFT code projects the states on free atoms' orbitals, made orthogonal by Löwdin's method, and our own script averages over energy, so counts and shares are approximate.", "A shell's centre is the mean energy of the middle 80% of its filled states, over all its element's atoms, and its marks are the means around their 10% and 90% points. Its count includes its share of the bonds, so a formally empty shell has one too.", "Energies are from the valence-band top, and states are counted down to −17 eV. A shell may have gaps between its marks, so its centre is a mean and needn't be a level. Weight in a distant band can pull a mark far out, and the centre too.", "The shares of the highest filled and the lowest empty state are means over any states that are degenerate with them. Those within 0.3 eV can differ, since a flatter band nearby can outweigh that state.", "The rest of the states lies in shells that aren't named, such as most elements' outer s, or in no orbital, as between the atoms. Most metals' empty p shells aren't projected on, so their neighbours' counts and shares take in part of that weight.", "These states are calculated without spin–orbit coupling, which would split Rb 4p, Se 4p and Ta 5d.", "The remaining notes are on the crystal's structure and ground state.", "The gap in r²SCAN+rVV10 is typically 20 to 30% too narrow, by our tests."], "values": {"filled_shells": {"Rb 4p": {"electrons_per_atom": 6.0, "centre_eV": -10.66, "lower_mark_eV": -10.8, "upper_mark_eV": -10.6}, "Ta 5d": {"electrons_per_atom": 3.7, "centre_eV": null, "lower_mark_eV": null, "upper_mark_eV": -1.7}, "Se 4p": {"electrons_per_atom": 4.8, "centre_eV": -1.74, "lower_mark_eV": -3.0, "upper_mark_eV": -0.5}}, "shares_within_0.3_eV_of_the_valence_band_top_percent": {"Se 4p": 96, "Ta 5d": 1, "the rest": 2}, "shares_within_0.3_eV_of_the_conduction_band_bottom_percent": {"Ta 5d": 63, "Se 4p": 24, "the rest": 13}, "shares_of_the_highest_filled_state_percent": {"Se 4p": 97, "Ta 5d": 2, "the rest": 2}, "shares_of_the_lowest_empty_state_percent": {"Ta 5d": 68, "Se 4p": 18, "the rest": 14}}, "structure": {"origin_choice": 2, "cell": {"a": 6.031, "b": 13.653, "c": 24.566}, "sites": [["Rb", "16g", 0.125, 0.125, 0.3026], ["Li", "8a", 0.125, 0.125, 0.125], ["Ta", "8b", 0.125, 0.125, 0.625], ["Se", "32h", 0.1095, 0.2733, 0.8202]], "relaxed_in": "r²SCAN+rVV10", "starting_structure": "a calculated one from the Alexandria database"}, "ground_state": {"method": "r²SCAN+rVV10", "program": "our DFT code", "energy_above_hull_meV_per_atom": 25, "magnetic_order": "none"}, "notes_on_the_results": {"notes": ["Part of Ta 5d lies far down, among the s bands, which pull its lower mark down to −7.3 eV, and can pull its centre too, which comes out at −2.35 eV, so neither is given as a value.", "The highest energy at which Rb 4p holds most of the states is −10.51 eV, and the next band begins 7.05 eV above that.", "The remaining notes are on the crystal's structure and ground state.", "The crystal lies 25 meV per atom above another structure of this formula, one built by analogy with a form of Rb₂CuTaSe₄, in space group Fddd too but with its atoms arranged differently."]}, "run_times": {"this_property": ["Our DFT code, r²SCAN+rVV10 single point with density of states (16 atoms, 5×5×5 k-mesh, 11×11×11 k-mesh for the density of states): 42 s on 16 vCPUs (AMD EPYC)."]}}